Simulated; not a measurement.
{"formula": "BaGa3Sn", "space_group": "I4mm", "property": "relaxed structure and formation energy", "method": {"name": "r²SCAN", "program": "dft", "known_error": "On alloys and other crystals with few anions or none in our tests, it missed measured formation enthalpies by 0.05 eV per atom and volumes by 1.5% on average. Its competing phases and elements may have used any of our builds. Put on one zero, their energies agreed within 0.13 meV per atom in nine of ten, but about one magnetic run in fifty ended in another state."}, "notes": ["A learned potential took the relaxation's first steps, and DFT finished it. No distortion of lower symmetry was looked for, except any that an order of spins or orbitals brings, so the crystal may be unstable against one.", "The values with spin–orbit coupling rest on a further run, with no atom moved. All the others leave it out.", "The hull is built from a list of measured and predicted phases of these elements, in the same method. Most of those were relaxed by a learned potential and then loosely by DFT, which in a few left the potential's cell as it was.", "The states at the Fermi level are averaged over about 0.1 eV.", "A label such as Ga1 counts that element's sites, in the structure's order.", "The formation energy is relative to bcc Ba, α-Ga and grey Sn.", "Our list of phases has no other structure of this formula, so none was compared.", "The relaxed crystal is itself among the listed phases, one from the Materials Project.", "r²SCAN puts grey tin, the reference for Sn, about 0.1 eV per atom too far below white tin, the metal (against the real difference in Mehl et al., arXiv:2010.07168). So a metal's formation energy can be about 0.1 eV too high for each Sn atom, as our fit to measured intermetallics also finds, with a wide scatter. That changes its energy above the hull only where elemental Sn is a competing phase."], "values": {"formation_energy_eV_per_atom": -0.468, "energy_above_hull_meV_per_atom": 18, "cohesive_energy_eV_per_atom": 3.23, "band_gap_eV": 0.0, "states_at_fermi_level_per_eV_per_atom": 0.23, "unenhanced_sommerfeld_coefficient_mJ_per_K2_per_mol_of_atoms": 0.54, "density_g_per_cm3": 6.19, "volume_Å3_per_atom": 24.94, "magnetic_order": "none", "formation_energy_with_spin_orbit_eV_per_atom": -0.469, "band_gap_with_spin_orbit_eV": 0.0, "states_at_fermi_level_with_spin_orbit_per_eV_per_atom": 0.23, "dimensions_of_bonding": 3, "is_polar": true, "nearest_neighbours_Å": {"Ga–Ga": 2.66, "Ga–Sn": 2.76, "Ba–Ga": 3.53}, "neighbours": {"Ba": "13 Ga at 3.53 to 3.88 Å and 4 Sn at 3.66 Å [1 more Sn at 4.03 Å]", "Ga1": "4 Ga at 2.66 Å, 1 Sn at 2.76 Å and 5 Ba (4 at 3.72 and 1 at 3.88 Å)", "Ga2": "2 Ga at 2.66 Å, 2 Sn at 2.83 Å and 4 Ba (2 at 3.53 and 2 at 3.67 Å) [4 more Ga at 3.42 Å]", "Sn": "5 Ga (1 at 2.76 and 4 at 2.83 Å) and 4 Ba at 3.66 Å [1 more Ba at 4.03 Å]"}, "lowest_mixture_of_other_formulas": [{"formula": "BaGa4", "space_group": "I4/mmm", "share_of_atoms": 0.75, "formation_energy_eV_per_atom": -0.509, "structure_is_from": "the Materials Project"}, {"formula": "BaSn2", "space_group": "P-3m1", "share_of_atoms": 0.15, "formation_energy_eV_per_atom": -0.696, "structure_is_from": "the Materials Project"}, {"formula": "Sn", "share_of_atoms": 0.1}], "energy_above_that_mixture_meV_per_atom": 18}, "structure": {"cell": {"a": 4.837, "c": 10.661}, "sites": [["Ba", "2a", 0, 0, 0], ["Ga", "2a", 0, 0, 0.3638], ["Ga", "4b", 0, 0.5, 0.2594], ["Sn", "2a", 0, 0, 0.6224]], "relaxed_in": "r²SCAN", "before_relaxation": {"source": "a calculated one from the Materials Project", "space_group": "I4mm", "cell": {"a": 4.892, "c": 10.788}, "sites": [["Ba", "2a", 0, 0, 0], ["Ga", "2a", 0, 0, 0.3645], ["Ga", "4b", 0, 0.5, 0.2604], ["Sn", "2a", 0, 0, 0.6236]]}}, "notes_on_the_results": {"notes": ["No moments survive from a start with parallel spins."]}, "run_times": {"relaxation_and_ground_state": ["The learned potential PET-MAD, first guess at the structure, which DFT may not use (5 atoms): 7 s on 4 vCPUs (AMD EPYC).", "r²SCAN single point, 4 runs (5 atoms): from 5 s (256 k-points, light settings) to 10 s (800 k-points) on 4 vCPUs (AMD EPYC), summing to 31 s.", "r²SCAN relaxation (5 atoms, 400 k-points, 5 steps): 17 s on 4 vCPUs (AMD EPYC).", "r²SCAN single point with band energies (5 atoms, 400 k-points, bands at 153 k-points): 22 s on 4 vCPUs (AMD EPYC).", "r²SCAN single point with density of states (5 atoms, 147 k-points, 1,176-point k-mesh for the density of states): 15 s on 4 vCPUs (AMD EPYC).", "r²SCAN+SOC single point with density of states (5 atoms, 147 k-points, 1,176-point k-mesh for the density of states): 12 s on 16 vCPUs (AMD EPYC).", "Together these used 9.3 vCPU-minutes."]}}